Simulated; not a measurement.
{"formula": "Cu2ZnAl", "space_group": "Pmm2", "property": "Bader charges", "method": {"name": "r²SCAN, with Bader's analysis of the density", "program": "our DFT code", "known_error": "In our tests on over 100 crystals, our DFT code's and VASP's mean charges of an element differed by 0.01 e in the median, and by about 0.3 e at most, in perchlorates, where our DFT code's match a calculation with all the electrons."}, "notes": ["Sites are numbered by element in the order of the structure's list, and are given only where an element's atoms differ by 0.05 e or more.", "A Bader charge is not an oxidation state: in a salt it's usually smaller, and in an alloy it also counts how the atoms share the space.", "Our own script averages the atoms' charges, and gives any maximum of the density on a bond between two like atoms of a non-metal or metalloid to those atoms.", "Electrons between the atoms, as in an electride, count as an atom's unless the density has a maximum there."], "structure": {"cell": {"a": 2.724, "b": 4.205, "c": 4.439}, "sites": [["Cu", "1a", 0, 0, 0], ["Cu", "1b", 0, 0.5, 0.3632], ["Zn", "1c", 0.5, 0, 0.491], ["Al", "1d", 0.5, 0.5, 0.8742]], "relaxed_in": "r²SCAN", "starting_structure": "a calculated one from the Alexandria database"}, "values": {"mean_charges_e": {"Cu": -0.68, "Zn": 0.06, "Al": 1.3}, "charges_of_unlike_sites_e": {"Cu1": -0.73, "Cu2": -0.64}, "mean_basin_volumes_Å3": {"Cu": 14.7, "Zn": 12.8, "Al": 8.7}}, "ground_state": {"method": "r²SCAN", "program": "our DFT code", "energy_above_hull_meV_per_atom": 13, "magnetic_order": "none"}, "run_times": {"this_property": ["Our DFT code, r²SCAN single point with Bader charges (4 atoms, 4,114 k-points): 48 s on 4 vCPUs (AMD EPYC)."]}}